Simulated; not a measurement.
{"property": "migration barrier of a dopant or an impurity", "host": "MgO", "host_structure": "rock-salt", "guest": "Fe", "defect": "interstitial Fe", "charge": 0, "unpaired_electrons": 2, "choice_of_charge": "A rough first look in r²SCAN tried the charges +3, +2, +1 and 0. This one was taken as the lowest of those over part of the gap. It needn't be the stable one at a given Fermi level.", "definition": "The highest point of the lowest path that was found on which the guest can travel without end in at least one direction, counted from the defect's lowest form (a form is a relaxed local minimum), at a fixed charge and spin. As for diffusion in equilibrium, the path needn't pass through that form, though a guest that starts there has to get out of it first. The guest may take a host atom's site while that atom stays beside it (within 3.3 Å for the lowest form, unless the path has a lower one, and about 4.7 Å on the way, or 0.3 Å more in the larger cell). It leaves out the energy to form the defect, and any trapping at others.", "method": "Plane-wave PAW DFT in our DFT code, on the host's r²SCAN lattice, with the supercell fixed and all atoms free. Forms were relaxed from many starts and joined by climbing-image elastic bands, in r²SCAN at 420 eV, in 128 sites with one mean-value k-point. The search then went on from its low forms and hops in 250 sites with the Γ point. In all it took 62 relaxations and 39 bands in r²SCAN. r²SCAN's barrier is from single points on the deciding structures, at 520 eV with one mean-value k-point. HSE06's adds to each of those the change from r²SCAN to HSE06 in the 128-site cell, where both relaxed the forms and the bands. HSE06 had no search of its own. The number of unpaired electrons was held, and a path on which it changes could be lower. There is no zero-point, thermal, spin–orbit or added dispersion term.", "known_errors": "Against measured barriers of interstitials, r²SCAN missed 13 in covalent semiconductors, mostly silicon, by 0.11 eV on average (at worst 0.75 too low); 5 of H, Li and He in TiO₂, SnO₂ and In₂O₃ by 0.42 eV on average (at worst 1.15 too low); and 10 loosely measured ones, most in nitrides, by 0.43 eV on average (at worst 1.15 too low). HSE06 did about as well. None was of a halogen or in HfO₂, ZrO₂ or Al₂O₃, and a measured barrier can include trapping or be along a harder direction. The search can miss a lower form or path. A second one, with other random starts and twice the effort, moved 3 of 97 barriers by over 0.1 eV. VASP, on the same structures, came within 0.02 eV of 18 r²SCAN barriers of closed-shell defects in hosts with a gap, on average, and 0.11 at worst.", "migration_barrier_eV": {"r2SCAN": 0.09, "HSE06": 0.09}, "r2SCAN_barrier_is_for_travel": "in all three dimensions", "directions": {"about": "These are r²SCAN's as relaxed, and those by extent count from form A. Directions and planes are in the conventional cell, and stand for their equivalents, which together may span more dimensions than one path does. All but the lowest had a lighter search, and so are upper bounds.", "r2SCAN_barriers_by_extent_of_travel_eV": {"in all three dimensions": 0.09}}, "path": {"about": "Structures and energies here are r²SCAN's as relaxed, before the final single points, and energies count from form A. A letter stands for all of a form's copies by symmetry, and a hop may be taken either way. Up to five of the lowest forms are listed, with those on the path. Other atoms than those named may lie well off their sites.", "forms": {"A": {"r2SCAN_energy_eV": 0.0, "is": "Fe between the sites. Nearest to the guest are 2 O at 1.78 to 1.83 Å and 2 Mg at 2.11 Å."}, "B": {"r2SCAN_energy_eV": 0.09, "is": "Fe between the sites. Nearest to the guest are 1 O at 1.73 Å and 3 Mg at 2.15 to 2.16 Å."}}, "hops": [{"hop": 1, "between": ["A", "A"], "largest_moves": "Fe by 1.5 Å", "r2SCAN_energies_along_it_eV": [0.0, 0.03, 0.03, 0.09, 0.08, 0.0], "is_the_highest": true, "its_moments_or_occupations_change_on_the_way": true}], "a_sequence_of_hops_that_repeats": [1], "at_the_highest_saddle": "Nearest to the guest are 1 O at 1.73 Å, 2 Mg at 2.14 Å and 1 O at 2.14 Å."}, "r2SCAN_as_relaxed_by_sites_in_the_supercell_eV": {"128": 0.07, "250": 0.09, "128, for the larger cell's form and saddle": 0.08}, "structures": {"about": "The cells are the host's r²SCAN ones. The atoms are those within 4.5 Å of the guest, in Å from it, as r²SCAN relaxed them. The saddle needn't lie beside the lowest form.", "space_group": "Fm-3m (225)", "conventional_cell_ang": [[4.204, 0.0, 0.0], [0.0, 4.204, 0.0], [0.0, 0.0, 4.204]], "supercell_ang": [[0.0, 10.511, 10.511], [10.511, 0.0, 10.511], [10.511, 10.511, 0.0]], "lowest_form": ["Fe 0.00 0.00 0.00", "O 0.17 -1.25 1.25", "O 0.14 1.29 -1.29", "Mg 0.44 -1.42 -1.51", "Mg 0.44 1.51 1.42", "Mg -1.95 -1.05 1.05", "Mg -1.94 1.12 -1.12", "O -1.95 -1.07 -1.16", "O -1.95 1.16 1.07", "Mg 2.27 -1.00 1.00", "Mg 2.26 1.07 -1.07", "O 2.42 -1.13 -1.21", "O 2.42 1.21 1.13", "Mg 0.21 -3.20 1.03", "Mg 0.21 -1.03 3.20", "Mg 0.20 1.10 -3.26", "Mg 0.20 3.26 -1.10", "O 0.23 -3.26 -1.14", "O 0.23 1.14 3.26", "O 0.23 -1.06 -3.34", "O 0.23 3.34 1.07", "O -1.90 -3.15 1.01", "O -1.90 -1.01 3.15", "Mg -1.90 -3.14 -1.10", "Mg -1.90 1.10 3.14", "Mg -1.91 -1.02 -3.22", "Mg -1.91 3.22 1.02", "O -1.91 1.09 -3.23", "O -1.91 3.23 -1.09", "O 2.32 -3.14 1.00", "O 2.32 -1.00 3.14", "O 2.32 1.08 -3.21", "O 2.32 3.21 -1.08", "Mg 2.40 -3.20 -1.10", "Mg 2.40 1.10 3.20", "Mg 2.40 -1.02 -3.28", "Mg 2.40 3.28 1.02", "O -3.99 -1.02 1.02", "Mg -4.00 -1.02 -1.10", "Mg -4.00 1.10 1.03", "O -4.00 1.09 -1.09", "O 0.22 -3.16 3.16"], "highest_saddle": ["Fe 0.00 0.00 0.00", "O -1.07 0.83 -1.07", "Mg -0.98 0.78 1.74", "Mg 1.74 0.78 -0.98", "O 1.47 0.52 1.47", "Mg -0.88 -1.80 -0.88", "O -0.71 -1.60 1.46", "O 1.46 -1.60 -0.71", "Mg 1.42 -1.58 1.42", "Mg -0.73 2.71 -0.73", "Mg -0.74 0.58 -2.92", "Mg -2.92 0.58 -0.74", "O -0.76 2.74 1.45", "O 1.45 2.74 -0.76", "Mg 1.36 2.62 1.36", "O -2.91 0.60 1.44", "O 1.44 0.60 -2.91", "O -2.88 -1.58 -0.74", "O -0.74 -1.58 -2.88", "Mg -2.81 -1.53 1.38", "Mg 1.38 -1.53 -2.81", "O -0.75 0.59 3.61", "O 3.61 0.59 -0.75", "Mg 1.40 0.56 3.51", "Mg 3.51 0.56 1.40", "O -0.74 -3.72 -0.74", "Mg -0.72 -1.55 3.51", "Mg 3.51 -1.55 -0.72", "Mg -0.72 -3.65 1.40", "Mg 1.40 -3.65 -0.72", "O -2.90 2.73 -0.71", "O -0.71 2.73 -2.90", "O 1.39 -1.55 3.51", "O 3.51 -1.55 1.39", "O -2.91 0.56 -2.91", "O 1.39 -3.66 1.39", "Mg -2.88 2.73 1.37", "Mg 1.37 2.73 -2.88", "Mg -2.87 -1.52 -2.87"]}, "warnings_in_any_run_including_those_set_aside": {"cutoff_below_recommended": "The cutoff of 420 eV is below the recommended 500 eV.", "changed_orbitals": "An atom's p, d or f electrons moved to other orbitals or atoms between two SCF runs.", "changed_spin": "The magnetic moment of an atom or the cell changed by 0.2 Bohr magnetons between two SCF runs.", "neb_electronic_states": "The barrier may be based on energies from two different electronic states.", "neb_end_point": "The last end point is at least 0.008 eV higher than another geometry on the same side of the energy maximum, so the barrier from this end point is underestimated."}, "run_times": ["a first look at one charge, with several r²SCAN relaxations side by side, in our DFT code (129 atoms): 1,267 s on 16 vCPUs (AMD EPYC).", "a stretch of the search, which is many r²SCAN relaxations and elastic bands, in our DFT code, 5 runs (129 to 251 atoms): 2,737 to 6,850 s each on 16 vCPUs (AMD EPYC).", "r²SCAN single point, in our DFT code, 4 runs (129 atoms): 23 to 36 s each on 16 vCPUs (AMD EPYC).", "r²SCAN single point, at the higher cutoff and on the finer mesh, in our DFT code, 3 runs (251 atoms): 158 to 181 s each on 16 vCPUs (AMD EPYC, Intel Xeon).", "relaxations in r²SCAN and then in HSE06, in our DFT code, 2 runs (129 atoms): 345 to 479 s each on 16 vCPUs (AMD EPYC).", "elastic bands in r²SCAN and then in HSE06, with their ends' relaxations, in our DFT code (129 atoms): 2,104 s on 16 vCPUs (AMD EPYC).", "elastic bands in r²SCAN and then in HSE06, with their ends' relaxations, in our DFT code (129 atoms): 2,278 s on 32 vCPUs (AMD EPYC).", "HSE06 single point, in our DFT code (129 atoms): 216 s on 16 vCPUs (AMD EPYC)."]}